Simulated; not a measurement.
{"formula": "CsLiOsCl6", "space_group": "P312", "property": "Mössbauer parameters", "of": {"nucleus": "189Os"}, "method": {"name": "r²SCAN+rVV10", "program": "dft", "known_error": "These runs use the DFT code's usual PAW data, as the ground state did."}, "notes": ["The parameters are for atoms at rest. Velocities are for the γ ray of 36.2 keV. The coupling is eQVzz, for the ground level's tabulated quadrupole moment Q of +860 mb (Stone, IAEA, INDC(NDS)-0833, 2021).", "The hyperfine field rests on the calculated magnetic order, leaves out its orbital and dipolar parts, which can be as large, and isn't given as a value. It has hardly been tested at this nucleus, and may be several times off.", "The isomer shift is against a source of ¹⁸⁹Ir, from the density at the nucleus by a straight line that is fitted to the measured shifts of 5 sites. So few sites, none of them in an alloy, make the known error itself unsure, and three of them are complex ions, which we calculated in salts of our own choice. We haven't compared this nucleus's calculated couplings with measured ones.", "Spin–orbit coupling is left out, which can move the gradients at and beside Os. In our tests it moved some heavy elements' by next to nothing, and Bi's in Bi₂Se₃ by over half.", "The gradients are those of the magnetic state, whose order, uneven filling of the orbitals or slight distortion can give a site a gradient or an asymmetry that the structure's symmetry forbids.", "The gradient at Os depends on how its open d shell is filled, which spin–orbit coupling, left out here, can change. In our tests on four salts of Fe with nearly degenerate d orbitals, the splittings were mostly 1.6 to 3 times too large.", "The remaining notes are on the crystal's structure and ground state.", "Without a U, the gap in r²SCAN+rVV10 of a compound with moments on an open d shell can be several times too narrow.", "The magnetic orders were compared without spin–orbit coupling, which is strong on Os, and can change which is lowest.", "r²SCAN+rVV10 can choose the wrong magnetic order, or give one to a crystal that really has none."], "caution": "The crystal's structure or ground state is in some doubt; see the notes after the results.", "values": {"sites": {"Os": {"isomer_shift_mm_per_s": 0.99, "quadrupole_coupling_mm_per_s": -28.72, "Vzz_1e21_V_per_m2": -40.3, "asymmetry": 0, "Vzz_axis": "along c", "contact_hyperfine_field_T": null}}}, "structure": {"cell": {"a": 6.304, "c": 7.759}, "sites": [["Cs", "1a", 0, 0, 0], ["Li", "1d", "1/3", "2/3", 0.5], ["Os", "1f", "2/3", "1/3", 0.5], ["Cl", "6l", 0.3751, 0.0212, 0.6748]], "relaxed_in": "r²SCAN+rVV10", "starting_structure": "a calculated one from the Alexandria database"}, "ground_state": {"method": "r²SCAN+rVV10", "program": "dft", "energy_above_hull_meV_per_atom": 70, "magnetic_order": "ferromagnetic", "kind_of_order_is_decided_in_this_method": false}, "notes_on_the_results": {"notes": ["At Os the calculation gives a contact hyperfine field of −50.2 T, counted as positive along the crystal's net spin moment.", "By Löwdin's projections in the DFT code, Os's d orbitals hold 6.34 electrons, and dxy + dx²−y² − (dxz + dyz)/2 − dz² is −0.59, with z along the axis of Vzz. These counts move charge from anions to cations, so they compare only between sites with like neighbours, and to about 0.03 electron. A positive imbalance makes Vzz more positive, but uneven p orbitals, which aren't counted, often outweigh it.", "The remaining notes are on the crystal's structure and ground state.", "The magnetic order is undecided, since the lowest states are too close to rank with confidence.", "By the formula's charges, its Os has four 5d electrons, and in an octahedron spin–orbit coupling usually leaves such an ion with no moment (J = 0). So the real crystal may well have no moments on Os, and no order of them. In our tests K₂OsBr₆ and Ba₂YIrO₆ kept their moments even with the coupling, though both are really non-magnetic (Warzanowski et al., doi:10.1103/PhysRevB.108.125120, 2023; and Hammerath et al., arXiv:1707.06027, 2017)."]}, "run_times": {"this_property": ["r²SCAN+rVV10 single point with electric field gradients (9 atoms, 192 k-points, spin-polarised): 3.5 min on 4 vCPUs (Intel Xeon).", "r²SCAN+rVV10 single point (9 atoms, 192 k-points, spin-polarised): 44 s on 16 vCPUs (Intel Xeon).", "Together these used 26 vCPU-minutes."]}}